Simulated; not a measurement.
{"material": "Ca on InAlAs₂(110)", "family": "semiconductors under one contact", "design": {"semiconductor": "InAlAs2", "face": "(110)", "contact": "Ca"}, "name": "Ca on InAlAs₂(110)", "semiconductor": "InAlAs2", "semiconductor_face": "(110)", "contact": "Ca", "contact_structure": "fcc", "contact_space_group": "Fm-3m", "spin": "none, so any magnetic order is left out", "terminating_element": null, "segregated_element": null, "method": "Periodic cells of alternating semiconductor and contact, each with two interfaces and its own orientation of the contact, which takes the strain. The learned potential PET-MAD chose each cell's endings and arrangement. Our DFT code then relaxed all but the semiconductor's middle in r²SCAN (PAW, 480 eV). A barrier joins r²SCAN's Fermi level to the bulk's HSE06 band edges through the electrostatic potential in that middle, with spin–orbit coupling in the valence edge. It and the interface energy are means of the cell's two interfaces. The interface energy is against the bulk semiconductor and the strained contact, whose strain energy is the learned potential's, at the chemical potentials given, which are in the middle of any range that is left free, and against the pure element for any added atoms. That with no reservoir has each cell at the potentials that favour it least, of those that the two crystals allow with the difference between the two mixed elements held as given. A relaxation has settled once its forces are under 0.12 eV/Å and the next step promises under 0.03 eV, or once they are under 0.35 eV/Å and two steps have gained under 0.03 eV.", "check_against_measurements": {"summary": "The calculated electron barriers were compared with 84 published values, for cleanly laid metals and a few silicides on 16 semiconductors, and their difference between two semiconductors under one contact was 0.42 eV off (root mean square), or 0.38 eV without two partly finished cases. Diamond, SiC, GaN and ZnO were then set aside, as their barriers had been 0.6 to 1.2 eV off in separate checks of changing the contact, and on the other eleven it was 0.30 eV off, against 0.58 eV for predicting none, with barriers that were 0.16 eV too low on average, and nearly 0.4 eV on ZnS, ZnTe and CdTe. The difference between two contacts on one III–V crystal was worse than predicting none, and so was that between two nitrides or other such compounds on Si or Ge. On Ge, counting a later comparison, six of the seven contacts that were calculated under 0.35 eV measure 0.49 to 0.60. The ordered alloys, InAs, GaSb, AlSb, AlP, BP, BAs, BeTe, CdSe, the polar faces of CdS, compound contacts on any of these but Si and Ge, hole barriers, interface energies and the effect of changing the face are unchecked.", "properties": {"electron barrier": {"bar": "missed, with an error in a change of 0.42 eV, against a bar of 0.40 and 1.50 for predicting no change, once two partly finished cases are counted", "least_change_taken_as_resolved": "0.45 eV"}}, "failed": {"a barrier's change between two contacts on one III–V crystal": "an error in a change of 0.22 eV, against a bar of 0.40 and 0.17 for predicting no change", "a barrier's change between two nitrides or other such compounds on Si or Ge": "an error in a change of 0.36 eV, against a bar of 0.40 and 0.26 for predicting no change"}}, "notes": ["arsenic's chemical potential is against its layers as r²SCAN relaxed them, which lie much further apart than in grey arsenic", "every interface is clean and at 0 K; the search lets the outer 3 to 4 Å of each crystal mix, which for a reactive metal can take up most or all of the contact, as that may be only 11 Å thick", "the search is short and can miss the lowest arrangement, and the barriers have no image lowering or band bending", "the k-mesh is shifted to leave out the zone's centre, so states at a band's very edge aren't sampled; a negative barrier means that the Fermi level lies in the band, and its size is rough", "VASP supplied the band edges' small steps from the k-mesh to the true extrema, and the spin–orbit shift", "the two mixed elements' chemical potentials differ as the energies of formation of InAs and AlAs do, or as nearly as the contact allows", "InAlAs₂ is an ordered crystal, which stands for the alloy with equal parts"], "caution": "Some of these results are doubtful; see the notes after them.", "electron_barrier_eV": 0.13, "hole_barrier_eV": 1.23, "hse06_band_gap_eV": 1.36, "interface_energy_J_per_m2": -2.48, "interface_energy_with_no_reservoir_J_per_m2": -2.23, "values_are": "means over the cells", "cells_without_a_result": 0, "barrier_standard_error_eV": 0.16, "barrier_standard_error_is": "from the difference between a cell's two interfaces", "chemical_potentials_against_the_elements_eV": {"In": -0.37, "Al": -0.85, "As": -0.37, "Ca": 0.0}, "cells": [{"contact_face": "(110)", "contact_strains_percent": [6.0, 5.5], "area_angstrom2": 49.0, "formula": "Al10As26Ca14In10", "electron_barrier_eV": -0.04, "hole_barrier_eV": 1.4, "interface_energy_J_per_m2": -2.67, "rough_electron_barriers_at_the_semiconductors_upper_and_lower_faces_from_the_field_in_its_middle_eV": [0.31, -0.38], "k_mesh": [4, 4, 1], "largest_force_eV_per_angstrom": 0.026, "relaxation_settled": true, "thickest_mixed_layer_angstrom": 6.0, "contact_atoms": 14, "contact_atoms_over_3.6_angstrom_from_the_semiconductors": 0, "structure_from_the_learned_potential": {"lattice_angstrom": [[4.156, 5.901, 0.0], [-4.156, 5.901, 0.0], [3.845, -0.005, 33.871]], "species": ["As", "Ca", "Ca", "As", "As", "Ca", "As", "As", "In", "In", "Al", "Al", "As", "As", "As", "As", "In", "In", "Al", "As", "Al", "As", "As", "As", "In", "In", "Al", "As", "Al", "As", "As", "As", "In", "In", "Al", "As", "Al", "As", "As", "In", "As", "In", "Al", "As", "Al", "As", "Ca", "As", "Ca", "Ca", "Ca", "As", "Ca", "Ca", "Ca", "As", "Ca", "Ca", "Ca", "Ca"], "cartesian_positions_angstrom": [[0.004, 5.068, -14.023], [2.084, 4.977, -11.893], [-2.072, 4.98, -11.891], [2.177, 7.916, -11.799], [-2.147, 7.918, -11.814], [0.012, 7.439, -10.13], [0.007, 10.445, -9.47], [0.009, 4.784, -9.369], [1.854, 3.046, -9.291], [-1.84, 3.054, -9.277], [0.004, 11.684, -7.335], [0.003, 5.936, -7.179], [-2.117, 7.243, -7.316], [2.124, 7.241, -7.312], [0.0, 10.455, -5.194], [0.0, 4.554, -5.194], [2.078, 2.951, -5.194], [2.078, 8.852, -5.194], [4.156, 5.901, -3.117], [-2.078, 7.249, -3.117], [0.0, 5.901, -3.117], [2.078, 7.249, -3.117], [0.0, 10.455, -1.039], [0.0, 4.554, -1.039], [2.078, 2.951, -1.039], [2.078, 8.852, -1.039], [4.156, 5.901, 1.039], [-2.078, 7.249, 1.039], [0.0, 5.901, 1.039], [2.078, 7.249, 1.039], [0.0, 10.455, 3.117], [0.0, 4.554, 3.117], [2.078, 2.951, 3.117], [2.078, 8.852, 3.117], [4.156, 5.901, 5.194], [-2.078, 7.249, 5.194], [0.0, 5.901, 5.194], [2.078, 7.249, 5.194], [-0.011, 4.613, 7.297], [-2.02, 8.896, 7.143], [0.031, 10.575, 7.357], [2.024, 8.872, 7.283], [-0.152, 6.282, 9.15], [-2.146, 7.618, 9.524], [-2.696, 5.159, 10.401], [1.845, 7.655, 9.62], [2.497, 4.805, 9.729], [-0.272, 4.987, 11.364], [-0.108, 2.109, 11.479], [-0.168, 7.932, 11.789], [-2.364, 5.148, 13.677], [-2.355, 8.021, 13.733], [1.741, 4.981, 13.739], [-0.299, 2.023, 15.691], [-0.311, 8.097, 15.759], [-0.292, 10.963, 15.731], [1.809, 5.106, 17.792], [-2.419, 5.031, 17.799], [-0.284, 2.009, 20.078], [-0.309, 8.104, 20.045]]}, "structure_relaxed_in_r2scan": {"lattice_angstrom": [[4.156, 5.901, 0.0], [-4.156, 5.901, 0.0], [3.912, -0.026, 33.854]], "species": ["As", "Ca", "Ca", "As", "As", "Ca", "As", "As", "In", "In", "Al", "Al", "As", "As", "As", "As", "In", "In", "Al", "As", "Al", "As", "As", "As", "In", "In", "Al", "As", "Al", "As", "As", "As", "In", "In", "Al", "As", "Al", "As", "As", "In", "As", "In", "Al", "As", "Al", "As", "Ca", "As", "Ca", "Ca", "Ca", "As", "Ca", "Ca", "Ca", "As", "Ca", "Ca", "Ca", "Ca"], "cartesian_positions_angstrom": [[0.013, 5.103, -14.01], [2.145, 4.991, -12.007], [-2.125, 4.987, -12.011], [2.196, 7.928, -11.795], [-2.174, 7.93, -11.81], [0.007, 7.408, -10.217], [0.002, 10.435, -9.453], [0.004, 4.781, -9.339], [1.856, 3.045, -9.314], [-1.851, 3.051, -9.305], [0.001, 11.691, -7.351], [0.002, 5.94, -7.192], [-2.116, 7.249, -7.3], [2.118, 7.249, -7.298], [0.0, 10.455, -5.194], [0.0, 4.554, -5.194], [2.078, 2.951, -5.194], [2.078, 8.852, -5.194], [4.156, 5.901, -3.117], [-2.078, 7.249, -3.117], [0.0, 5.901, -3.117], [2.078, 7.249, -3.117], [0.0, 10.455, -1.039], [0.0, 4.554, -1.039], [2.078, 2.951, -1.039], [2.078, 8.852, -1.039], [4.156, 5.901, 1.039], [-2.078, 7.249, 1.039], [0.0, 5.901, 1.039], [2.078, 7.249, 1.039], [0.0, 10.455, 3.117], [0.0, 4.554, 3.117], [2.078, 2.951, 3.117], [2.078, 8.852, 3.117], [4.156, 5.901, 5.194], [-2.078, 7.249, 5.194], [0.0, 5.901, 5.194], [2.078, 7.249, 5.194], [-0.003, 4.648, 7.306], [-2.046, 8.886, 7.167], [0.016, 10.557, 7.317], [2.042, 8.882, 7.302], [-0.11, 6.31, 9.188], [-2.102, 7.628, 9.536], [-2.603, 5.15, 10.49], [1.906, 7.648, 9.604], [2.538, 4.799, 9.761], [-0.222, 5.0, 11.349], [-0.079, 2.103, 11.534], [-0.038, 7.983, 11.857], [-2.221, 5.162, 13.824], [-2.288, 8.042, 13.689], [1.721, 5.004, 13.866], [-0.297, 2.052, 15.611], [-0.232, 8.091, 15.724], [-0.236, 10.977, 15.756], [1.839, 5.119, 17.798], [-2.312, 5.026, 17.785], [-0.225, 2.03, 20.011], [-0.243, 8.098, 19.98]]}}, {"contact_face": "(100)", "contact_strains_percent": [6.0, -0.5], "area_angstrom2": 98.1, "formula": "Al24As53Ca36In26", "electron_barrier_eV": 0.37, "hole_barrier_eV": 0.99, "interface_energy_J_per_m2": -2.38, "rough_electron_barriers_at_the_semiconductors_upper_and_lower_faces_from_the_field_in_its_middle_eV": [0.07, 0.66], "k_mesh": [4, 2, 1], "largest_force_eV_per_angstrom": 0.096, "relaxation_settled": true, "thickest_mixed_layer_angstrom": 6.8, "contact_atoms": 36, "contact_atoms_over_3.6_angstrom_from_the_semiconductors": 2, "structure_from_the_learned_potential": {"lattice_angstrom": [[0.0, 5.901, 0.0], [-16.622, 0.0, 0.0], [-4.223, -2.081, 39.593]], "species": ["As", "As", "As", "Ca", "Ca", "Ca", "As", "Ca", "Ca", "Ca", "In", "In", "Ca", "In", "Ca", "As", "As", "Al", "Ca", "Ca", "Al", "Ca", "As", "Ca", "As", "Al", "Al", "As", "As", "In", "As", "In", "As", "In", "In", "Al", "Al", "Al", "Al", "As", "As", "As", "As", "As", "As", "As", "As", "In", "In", "In", "In", "Al", "As", "Al", "As", "Al", "As", "Al", "As", "As", "As", "As", "As", "In", "In", "In", "In", "Al", "As", "Al", "As", "Al", "As", "Al", "As", "As", "As", "As", "As", "In", "In", "In", "In", "Al", "As", "Al", "As", "Al", "As", "Al", "As", "As", "As", "As", "In", "In", "As", "In", "In", "Al", "Al", "Al", "Al", "As", "As", "As", "As", "Ca", "Ca", "Ca", "As", "As", "Ca", "Ca", "Ca", "As", "Ca", "In", "In", "Ca", "As", "Ca", "As", "Ca", "Ca", "Ca", "In", "Ca", "Ca", "Ca", "Ca", "Ca", "Ca", "Ca", "Ca", "Ca", "Ca", "Ca", "Ca"], "cartesian_positions_angstrom": [[-15.015, 3.785, -18.48], [-1.673, 6.717, -18.205], [-6.426, 1.917, -17.471], [-3.75, 2.216, -16.311], [-14.881, 3.324, -15.578], [-6.605, 4.91, -17.022], [-12.264, 1.726, -16.475], [-9.248, 2.092, -16.398], [-11.361, 4.892, -15.659], [-1.348, 5.891, -15.352], [-8.278, 4.908, -14.436], [-4.574, 5.147, -14.576], [-6.462, 2.124, -14.266], [-1.396, 2.98, -14.281], [-12.926, 1.48, -13.562], [-13.019, 4.398, -13.346], [-16.026, 1.185, -13.42], [-9.293, 1.185, -13.272], [-15.839, 4.055, -12.201], [-10.269, 4.201, -11.953], [-3.608, 3.353, -12.75], [-6.27, 5.092, -11.596], [-10.887, 1.242, -11.415], [-2.623, 6.322, -11.555], [-5.366, 1.981, -11.648], [-13.027, 5.673, -11.105], [-15.361, 0.99, -10.988], [-16.642, 5.076, -9.556], [-8.296, 4.399, -9.48], [-2.078, 3.082, -9.831], [-4.131, 4.786, -9.386], [-14.793, 3.004, -9.327], [-12.471, 4.302, -9.183], [-10.307, 2.685, -9.178], [-6.015, 2.922, -9.217], [-8.276, 5.736, -7.354], [-4.047, 5.953, -7.251], [-16.701, 6.018, -7.238], [-12.528, 5.857, -7.256], [-2.067, 1.553, -7.42], [-14.574, 1.369, -7.264], [-6.221, 1.26, -7.251], [-10.371, 1.158, -7.155], [-12.467, 4.554, -5.194], [-8.311, 4.554, -5.194], [-4.156, 4.554, -5.194], [0.0, 4.554, -5.194], [-14.545, 2.951, -5.194], [-10.389, 2.951, -5.194], [-6.233, 2.951, -5.194], [-2.078, 2.951, -5.194], [-12.467, 0.0, -3.117], [-14.545, 1.348, -3.117], [-8.311, 0.0, -3.117], [-10.389, 1.348, -3.117], [-4.156, 0.0, -3.117], [-6.233, 1.348, -3.117], [0.0, 0.0, -3.117], [-2.078, 1.348, -3.117], [-12.467, 4.554, -1.039], [-8.311, 4.554, -1.039], [-4.156, 4.554, -1.039], [0.0, 4.554, -1.039], [-14.545, 2.951, -1.039], [-10.389, 2.951, -1.039], [-6.233, 2.951, -1.039], [-2.078, 2.951, -1.039], [-12.467, 0.0, 1.039], [-14.545, 1.348, 1.039], [-8.311, 0.0, 1.039], [-10.389, 1.348, 1.039], [-4.156, 0.0, 1.039], [-6.233, 1.348, 1.039], [0.0, 0.0, 1.039], [-2.078, 1.348, 1.039], [-12.467, 4.554, 3.117], [-8.311, 4.554, 3.117], [-4.156, 4.554, 3.117], [0.0, 4.554, 3.117], [-14.545, 2.951, 3.117], [-10.389, 2.951, 3.117], [-6.233, 2.951, 3.117], [-2.078, 2.951, 3.117], [-12.467, 0.0, 5.194], [-14.545, 1.348, 5.194], [-8.311, 0.0, 5.194], [-10.389, 1.348, 5.194], [-4.156, 0.0, 5.194], [-6.233, 1.348, 5.194], [0.0, 0.0, 5.194], [-2.078, 1.348, 5.194], [-16.62, 4.422, 7.216], [-4.325, 4.508, 7.39], [-12.396, 4.565, 7.3], [-2.245, 2.932, 7.274], [-14.438, 2.933, 7.27], [-8.29, 4.776, 7.434], [-10.302, 2.888, 7.3], [-6.534, 2.79, 7.291], [-16.466, 0.362, 8.724], [-7.722, 0.932, 8.93], [-3.814, 5.761, 9.515], [-12.597, 5.982, 9.312], [-1.867, 1.412, 9.458], [-14.591, 1.586, 9.564], [-10.312, 1.466, 9.638], [-5.866, 0.783, 10.691], [-6.138, 3.716, 10.243], [-10.053, 4.382, 10.191], [-0.494, 3.678, 10.723], [-3.324, 4.395, 11.547], [-12.719, 4.754, 11.505], [-3.076, 1.541, 12.192], [-12.737, 1.825, 11.922], [-8.475, 1.367, 12.278], [-8.181, 4.287, 12.343], [-5.562, 5.182, 13.384], [-10.759, 3.854, 13.539], [-1.337, 4.44, 13.776], [-14.307, 4.684, 13.983], [-13.925, 1.74, 14.627], [-0.251, 1.534, 14.697], [-7.776, 1.215, 15.106], [-8.229, 4.21, 15.391], [-10.973, 1.022, 15.068], [-5.106, 1.883, 15.904], [-3.386, 4.882, 16.012], [-8.302, 1.429, 17.859], [-5.367, 4.662, 18.462], [-14.413, 1.193, 17.387], [-11.722, 3.927, 17.117], [-2.488, 1.547, 18.217], [-0.375, 4.411, 17.265], [-8.641, 4.383, 20.15], [-5.478, 1.673, 20.976], [-14.137, 3.964, 20.075], [-11.592, 0.919, 19.62], [-2.524, 4.593, 21.288], [0.191, 1.07, 20.611]]}, "structure_relaxed_in_r2scan": {"lattice_angstrom": [[0.0, 5.901, 0.0], [-16.622, 0.0, 0.0], [-4.212, -2.09, 39.646]], "species": ["As", "As", "As", "Ca", "Ca", "Ca", "As", "Ca", "Ca", "Ca", "In", "In", "Ca", "In", "Ca", "As", "As", "Al", "Ca", "Ca", "Al", "Ca", "As", "Ca", "As", "Al", "Al", "As", "As", "In", "As", "In", "As", "In", "In", "Al", "Al", "Al", "Al", "As", "As", "As", "As", "As", "As", "As", "As", "In", "In", "In", "In", "Al", "As", "Al", "As", "Al", "As", "Al", "As", "As", "As", "As", "As", "In", "In", "In", "In", "Al", "As", "Al", "As", "Al", "As", "Al", "As", "As", "As", "As", "As", "In", "In", "In", "In", "Al", "As", "Al", "As", "Al", "As", "Al", "As", "As", "As", "As", "In", "In", "As", "In", "In", "Al", "Al", "Al", "Al", "As", "As", "As", "As", "Ca", "Ca", "Ca", "As", "As", "Ca", "Ca", "Ca", "As", "Ca", "In", "In", "Ca", "As", "Ca", "As", "Ca", "Ca", "Ca", "In", "Ca", "Ca", "Ca", "Ca", "Ca", "Ca", "Ca", "Ca", "Ca", "Ca", "Ca", "Ca"], "cartesian_positions_angstrom": [[-15.072, 3.795, -18.419], [-1.676, 6.721, -18.253], [-6.578, 1.887, -17.443], [-3.821, 2.188, -16.32], [-14.95, 3.284, -15.549], [-6.626, 4.874, -17.106], [-12.287, 1.826, -16.398], [-9.33, 2.106, -16.381], [-11.53, 4.928, -15.676], [-1.355, 5.888, -15.37], [-8.388, 4.849, -14.524], [-4.673, 5.169, -14.651], [-6.502, 2.098, -14.269], [-1.402, 2.945, -14.33], [-12.977, 1.517, -13.483], [-13.069, 4.414, -13.297], [-16.063, 1.17, -13.387], [-9.271, 1.054, -13.147], [-15.919, 4.032, -12.192], [-10.352, 4.205, -11.904], [-3.681, 3.338, -12.94], [-6.237, 5.112, -11.613], [-10.904, 1.264, -11.401], [-2.639, 6.364, -11.628], [-5.337, 1.992, -11.67], [-13.054, 5.675, -11.076], [-15.39, 0.993, -10.95], [-16.623, 5.096, -9.554], [-8.256, 4.41, -9.477], [-2.024, 3.042, -9.847], [-4.069, 4.78, -9.4], [-14.778, 3.03, -9.326], [-12.436, 4.307, -9.176], [-10.264, 2.694, -9.159], [-5.965, 2.935, -9.239], [-8.244, 5.743, -7.364], [-4.025, 5.95, -7.273], [-16.686, 6.028, -7.244], [-12.513, 5.869, -7.266], [-2.056, 1.557, -7.393], [-14.555, 1.38, -7.256], [-6.197, 1.275, -7.256], [-10.348, 1.158, -7.144], [-12.467, 4.554, -5.194], [-8.311, 4.554, -5.194], [-4.156, 4.554, -5.194], [0.0, 4.554, -5.194], [-14.545, 2.951, -5.194], [-10.389, 2.951, -5.194], [-6.233, 2.951, -5.194], [-2.078, 2.951, -5.194], [-12.467, 0.0, -3.117], [-14.545, 1.348, -3.117], [-8.311, 0.0, -3.117], [-10.389, 1.348, -3.117], [-4.156, 0.0, -3.117], [-6.233, 1.348, -3.117], [0.0, 0.0, -3.117], [-2.078, 1.348, -3.117], [-12.467, 4.554, -1.039], [-8.311, 4.554, -1.039], [-4.156, 4.554, -1.039], [0.0, 4.554, -1.039], [-14.545, 2.951, -1.039], [-10.389, 2.951, -1.039], [-6.233, 2.951, -1.039], [-2.078, 2.951, -1.039], [-12.467, 0.0, 1.039], [-14.545, 1.348, 1.039], [-8.311, 0.0, 1.039], [-10.389, 1.348, 1.039], [-4.156, 0.0, 1.039], [-6.233, 1.348, 1.039], [0.0, 0.0, 1.039], [-2.078, 1.348, 1.039], [-12.467, 4.554, 3.117], [-8.311, 4.554, 3.117], [-4.156, 4.554, 3.117], [0.0, 4.554, 3.117], [-14.545, 2.951, 3.117], [-10.389, 2.951, 3.117], [-6.233, 2.951, 3.117], [-2.078, 2.951, 3.117], [-12.467, 0.0, 5.194], [-14.545, 1.348, 5.194], [-8.311, 0.0, 5.194], [-10.389, 1.348, 5.194], [-4.156, 0.0, 5.194], [-6.233, 1.348, 5.194], [0.0, 0.0, 5.194], [-2.078, 1.348, 5.194], [-16.626, 4.585, 7.252], [-4.282, 4.482, 7.361], [-12.435, 4.554, 7.283], [-2.091, 2.961, 7.301], [-14.578, 2.957, 7.285], [-8.294, 4.787, 7.424], [-10.348, 2.917, 7.271], [-6.488, 2.824, 7.284], [-16.487, -0.123, 9.495], [-7.776, 0.964, 8.864], [-3.768, 5.764, 9.461], [-12.639, 5.938, 9.306], [-1.876, 1.393, 9.394], [-14.554, 1.524, 9.476], [-10.262, 1.487, 9.586], [-5.924, 0.821, 10.595], [-6.118, 3.771, 10.265], [-10.039, 4.401, 10.13], [-0.059, 3.095, 10.939], [-3.444, 4.466, 11.578], [-12.608, 4.837, 11.563], [-3.145, 1.614, 12.015], [-12.738, 1.912, 11.814], [-8.477, 1.402, 12.25], [-8.218, 4.333, 12.323], [-5.61, 5.243, 13.397], [-10.752, 3.807, 13.491], [-1.447, 4.405, 13.661], [-14.41, 4.756, 13.916], [-14.014, 1.816, 14.516], [-0.386, 1.507, 14.742], [-7.687, 1.242, 15.059], [-8.223, 4.228, 15.361], [-11.027, 0.997, 14.97], [-5.039, 1.933, 15.902], [-3.397, 4.891, 16.051], [-8.333, 1.451, 17.818], [-5.468, 4.679, 18.457], [-14.409, 1.249, 17.306], [-11.682, 3.9, 17.073], [-2.524, 1.586, 18.33], [-0.4, 4.456, 17.365], [-8.672, 4.388, 20.206], [-5.552, 1.674, 21.073], [-14.178, 3.973, 20.027], [-11.547, 0.848, 19.606], [-2.583, 4.594, 21.24], [0.125, 1.043, 20.653]]}}, {"contact_face": "(110)", "contact_strains_percent": [6.0, 5.5], "area_angstrom2": 73.6, "formula": "Al19As45Ca21In19", "electron_barrier_eV": 0.07, "hole_barrier_eV": 1.29, "interface_energy_J_per_m2": -2.39, "rough_electron_barriers_at_the_semiconductors_upper_and_lower_faces_from_the_field_in_its_middle_eV": [-0.09, 0.23], "k_mesh": [4, 4, 1], "largest_force_eV_per_angstrom": 0.088, "relaxation_settled": true, "thickest_mixed_layer_angstrom": 4.2, "contact_atoms": 21, "contact_atoms_over_3.6_angstrom_from_the_semiconductors": 0, "structure_from_the_learned_potential": {"lattice_angstrom": [[4.156, 5.901, 0.0], [-8.311, 5.901, 0.0], [-0.776, 3.644, 39.321]], "species": ["As", "Ca", "Ca", "As", "As", "Ca", "Ca", "As", "Ca", "As", "Ca", "In", "As", "Al", "As", "Al", "As", "Al", "As", "As", "In", "In", "As", "In", "Al", "Al", "Al", "As", "As", "As", "As", "As", "As", "In", "In", "In", "Al", "As", "Al", "As", "Al", "As", "As", "As", "As", "In", "In", "In", "Al", "As", "Al", "As", "Al", "As", "As", "As", "As", "In", "In", "In", "Al", "As", "Al", "As", "Al", "As", "As", "As", "As", "In", "In", "In", "Al", "Al", "Al", "As", "As", "As", "As", "In", "As", "As", "In", "In", "Ca", "Ca", "As", "Ca", "Al", "Ca", "Ca", "As", "As", "As", "Ca", "Ca", "Ca", "Ca", "Ca", "Ca", "Ca", "Ca", "Ca", "Ca"], "cartesian_positions_angstrom": [[-5.886, 5.839, -17.717], [0.405, 5.774, -16.444], [-1.206, 9.55, -15.99], [-1.103, 1.111, -15.926], [-3.96, 8.778, -15.334], [-6.426, 7.11, -14.84], [-2.456, 6.547, -14.084], [-0.148, 4.861, -13.775], [-2.163, 2.834, -13.84], [-4.526, 4.699, -13.528], [2.675, 4.922, -13.714], [-2.819, 9.672, -12.813], [-6.216, 7.509, -11.703], [0.007, 5.915, -11.524], [2.232, 7.057, -11.558], [-4.305, 5.988, -11.351], [-2.154, 7.374, -11.399], [-8.023, 5.903, -11.186], [-0.052, 4.573, -9.426], [-4.123, 4.52, -9.372], [-6.248, 8.912, -9.46], [-2.042, 2.854, -9.468], [-4.114, 10.45, -9.183], [-2.055, 8.861, -9.201], [-4.17, 5.884, -7.28], [0.008, 5.867, -7.291], [-4.144, 11.863, -7.199], [-6.219, 7.297, -7.343], [2.063, 7.259, -7.303], [-2.07, 7.189, -7.227], [-4.156, 4.554, -5.194], [-4.156, 10.455, -5.194], [0.0, 4.554, -5.194], [-2.078, 8.852, -5.194], [2.078, 2.951, -5.194], [-2.078, 2.951, -5.194], [-4.156, 5.901, -3.117], [-2.078, 7.249, -3.117], [4.156, 5.901, -3.117], [-6.233, 7.249, -3.117], [0.0, 5.901, -3.117], [2.078, 7.249, -3.117], [-4.156, 4.554, -1.039], [-4.156, 10.455, -1.039], [0.0, 4.554, -1.039], [-2.078, 8.852, -1.039], [2.078, 2.951, -1.039], [-2.078, 2.951, -1.039], [-4.156, 5.901, 1.039], [-2.078, 7.249, 1.039], [4.156, 5.901, 1.039], [-6.233, 7.249, 1.039], [0.0, 5.901, 1.039], [2.078, 7.249, 1.039], [-4.156, 4.554, 3.117], [-4.156, 10.455, 3.117], [0.0, 4.554, 3.117], [-2.078, 8.852, 3.117], [-6.233, 8.852, 3.117], [-2.078, 2.951, 3.117], [-4.156, 5.901, 5.194], [-2.078, 7.249, 5.194], [4.156, 5.901, 5.194], [-6.233, 7.249, 5.194], [0.0, 5.901, 5.194], [2.078, 7.249, 5.194], [-4.141, 10.45, 7.268], [-4.168, 4.527, 7.27], [-0.017, 4.546, 7.265], [-6.232, 8.878, 7.23], [-2.094, 8.832, 7.278], [-2.081, 2.935, 7.281], [-4.19, 11.776, 9.322], [-0.05, 5.938, 9.28], [-4.059, 5.788, 9.358], [-2.109, 7.286, 9.422], [-6.202, 7.227, 9.382], [2.07, 7.229, 9.382], [-4.216, 10.55, 11.472], [1.94, 3.242, 11.234], [-4.092, 4.284, 11.443], [-0.162, 4.693, 11.364], [-2.183, 8.649, 11.717], [-1.924, 2.575, 11.667], [-6.113, 6.099, 12.056], [-2.228, 5.841, 12.945], [-6.62, 8.23, 13.834], [-4.028, 9.477, 14.255], [-0.814, 2.171, 14.218], [-0.017, 9.094, 14.377], [1.029, 5.15, 14.111], [-1.592, 4.346, 15.364], [3.148, 6.143, 15.759], [-2.064, 9.333, 16.424], [-6.336, 6.42, 16.089], [-4.516, 10.167, 17.861], [-1.14, 2.501, 17.616], [-2.388, 6.516, 17.215], [0.699, 5.791, 20.064], [-0.78, 9.573, 19.051], [-6.198, 7.352, 19.717], [-2.78, 6.511, 21.271], [-4.059, 10.539, 21.656], [-1.046, 2.596, 21.747]]}, "structure_relaxed_in_r2scan": {"lattice_angstrom": [[4.156, 5.901, 0.0], [-8.311, 5.901, 0.0], [-0.936, 3.536, 39.347]], "species": ["As", "Ca", "Ca", "As", "As", "Ca", "Ca", "As", "Ca", "As", "Ca", "In", "As", "Al", "As", "Al", "As", "Al", "As", "As", "In", "In", "As", "In", "Al", "Al", "Al", "As", "As", "As", "As", "As", "As", "In", "In", "In", "Al", "As", "Al", "As", "Al", "As", "As", "As", "As", "In", "In", "In", "Al", "As", "Al", "As", "Al", "As", "As", "As", "As", "In", "In", "In", "Al", "As", "Al", "As", "Al", "As", "As", "As", "As", "In", "In", "In", "Al", "Al", "Al", "As", "As", "As", "As", "In", "As", "As", "In", "In", "Ca", "Ca", "As", "Ca", "Al", "Ca", "Ca", "As", "As", "As", "Ca", "Ca", "Ca", "Ca", "Ca", "Ca", "Ca", "Ca", "Ca", "Ca"], "cartesian_positions_angstrom": [[-5.854, 5.908, -17.625], [0.416, 5.874, -16.446], [-1.135, 9.579, -15.988], [-1.094, 1.077, -15.847], [-3.942, 8.82, -15.318], [-6.42, 7.097, -14.884], [-2.491, 6.528, -14.145], [-0.158, 4.891, -13.777], [-2.152, 2.837, -13.841], [-4.535, 4.663, -13.462], [2.658, 4.928, -13.74], [-2.847, 9.684, -12.829], [-6.235, 7.504, -11.69], [-0.017, 5.925, -11.56], [2.205, 7.071, -11.528], [-4.316, 5.99, -11.362], [-2.179, 7.372, -11.426], [-8.053, 5.914, -11.188], [-0.064, 4.59, -9.43], [-4.136, 4.525, -9.364], [-6.269, 8.915, -9.469], [-2.049, 2.87, -9.464], [-4.135, 10.445, -9.181], [-2.074, 8.854, -9.239], [-4.174, 5.886, -7.287], [0.001, 5.873, -7.301], [-4.149, 11.859, -7.21], [-6.226, 7.304, -7.336], [2.059, 7.266, -7.296], [-2.077, 7.205, -7.232], [-4.156, 4.554, -5.194], [-4.156, 10.455, -5.194], [0.0, 4.554, -5.194], [-2.078, 8.852, -5.194], [2.078, 2.951, -5.194], [-2.078, 2.951, -5.194], [-4.156, 5.901, -3.117], [-2.078, 7.249, -3.117], [4.156, 5.901, -3.117], [-6.233, 7.249, -3.117], [0.0, 5.901, -3.117], [2.078, 7.249, -3.117], [-4.156, 4.554, -1.039], [-4.156, 10.455, -1.039], [0.0, 4.554, -1.039], [-2.078, 8.852, -1.039], [2.078, 2.951, -1.039], [-2.078, 2.951, -1.039], [-4.156, 5.901, 1.039], [-2.078, 7.249, 1.039], [4.156, 5.901, 1.039], [-6.233, 7.249, 1.039], [0.0, 5.901, 1.039], [2.078, 7.249, 1.039], [-4.156, 4.554, 3.117], [-4.156, 10.455, 3.117], [0.0, 4.554, 3.117], [-2.078, 8.852, 3.117], [-6.233, 8.852, 3.117], [-2.078, 2.951, 3.117], [-4.156, 5.901, 5.194], [-2.078, 7.249, 5.194], [4.156, 5.901, 5.194], [-6.233, 7.249, 5.194], [0.0, 5.901, 5.194], [2.078, 7.249, 5.194], [-4.139, 10.459, 7.262], [-4.159, 4.532, 7.243], [0.008, 4.546, 7.257], [-6.215, 8.856, 7.274], [-2.088, 8.843, 7.281], [-2.069, 2.942, 7.296], [-4.147, 11.789, 9.337], [-0.027, 5.943, 9.292], [-4.048, 5.794, 9.344], [-2.094, 7.286, 9.375], [-6.175, 7.241, 9.424], [2.101, 7.232, 9.365], [-4.173, 10.583, 11.463], [1.949, 3.284, 11.303], [-4.054, 4.278, 11.339], [-0.162, 4.745, 11.381], [-2.171, 8.68, 11.664], [-1.919, 2.578, 11.69], [-6.012, 6.11, 12.207], [-2.29, 5.898, 12.998], [-6.684, 8.312, 13.85], [-4.03, 9.396, 14.243], [-0.826, 2.232, 14.236], [-0.074, 9.274, 14.385], [0.994, 5.216, 14.18], [-1.595, 4.34, 15.379], [3.205, 6.17, 15.722], [-2.07, 9.28, 16.44], [-6.257, 6.377, 16.012], [-4.524, 10.138, 17.796], [-1.109, 2.52, 17.643], [-2.498, 6.467, 17.217], [0.741, 5.552, 19.841], [-0.87, 9.536, 19.079], [-6.192, 7.392, 19.764], [-2.733, 6.365, 21.282], [-4.147, 10.457, 21.617], [-1.167, 2.543, 21.728]]}}], "notes_on_the_results": {"notes": ["in cells 1 and 3 the two interfaces together are rich in the semiconductor's anions, as the search could choose among a face's endings and add atoms; a real contact with fewer to draw on could have another barrier", "in cells 1 and 3 none of the contact's atoms is clear of the semiconductor's, so the Fermi level is the reacted layer's, which needn't be a metal", "at electron barriers under 0.08 eV the Fermi level is inside r²SCAN's own conduction band, whose electrons may hold the barrier up", "in all of its cells the two crystals have mixed, so the interface isn't abrupt: the barrier there is that of the mixed layer found, and not of the contact's own crystal and face, and the interface energy includes the heat of that reaction, as far as this thin cell and short search let it go", "the search could add or remove atoms at the chemical potentials given, as if from a reservoir, and the interface energy includes what that gained; had the two crystals been their only source, with pure elements left over or the alloy's proportions shifted, the same cells would give −2.23 J/m², or less if those elements reacted in turn", "in cell 2 the thin contact has sheared, changed its structure or lost its order, as most atoms in its middle have left its crystal's sites, and the interface energy includes what that gained"]}, "run_times": ["structure search with the learned potential PET-MAD, 4 runs (60 to 139 atoms): 448 to 745 s each on 16 vCPUs (AMD EPYC).", "r²SCAN relaxation in our DFT code, 3 runs (60 to 139 atoms): 72 to 280 s each on 16 vCPUs (Intel Xeon).", "r²SCAN single point in our DFT code (60 atoms): 177 s on 16 vCPUs (Intel Xeon).", "r²SCAN single point in our DFT code, 2 runs (104 to 139 atoms): 169 to 186 s each on 16 vCPUs (Intel Xeon)."]}